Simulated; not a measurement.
{"formula": "CuMoF6", "space_group": "P-1", "property": "electronic permittivity and Born charges", "method": {"name": "HSE06 perturbation theory, with the ions held, on the structure from r²SCAN+U (U = 2.7 eV on Mo), in its magnetic order", "program": "dft", "known_error": "In our tests of HSE06 on 15 magnetic insulators, beside four in which it gave no value or didn't finish, the electronic permittivity was typically 6% from the measured one, and no crystal's mean error was much over 10%, except in two compounds of Eu, whose values were 20 and 51% too high, but no tested crystal had a moment on a 4d or 5d metal."}, "notes": ["The indices and the reflectance, at normal incidence, hold well below the gap and above the vibrations, and the polarisability is by Clausius and Mossotti's relation. A single permittivity is a mean over directions, and the single index and the reflectance follow from the mean electronic permittivity. The principal indices are listed lowest first, and the birefringence is their spread.", "Tensors have x along a and y in the plane of a and b, and a Born tensor is that of the atom at its site's listed position, with a row for each direction of the field. An element's sites are numbered in the structure's order.", "The structure's stability wasn't tested in HSE06.", "The remaining notes are on the crystal's structure and ground state.", "The gap in r²SCAN+U may be too narrow, but a U on Mo or W can also open a gap in a crystal that is really a metal.", "r²SCAN+U can choose the wrong magnetic order, or give one to a crystal that really has none."], "caution": "Some of these results are doubtful; see the notes after them.", "structure": {"cell": {"a": 4.938, "b": 5.077, "c": 5.443, "alpha": 62.46, "beta": 88.78, "gamma": 61.71}, "sites": [["Cu", "1a", 0, 0, 0], ["Mo", "1f", 0.5, 0, 0.5], ["F", "2i", 0.1234, 0.1226, 0.2601], ["F", "2i", 0.2404, 0.1438, 0.7559], ["F", "2i", 0.4114, 0.4668, 0.2615]], "relaxed_in": "r²SCAN+U (U = 2.7 eV on Mo)", "starting_structure": "a calculated one from the Materials Project"}, "values": {"electronic_permittivity": 2.7, "refractive_index": 1.64, "principal_refractive_indices": [1.587, 1.653, 1.687], "birefringence": 0.1, "reflectance_below_the_gap": 0.059, "electronic_polarisability_Å3_per_formula_unit": 8.89, "electronic_permittivity_tensor": [[2.75, 0.02, -0.06], [0.02, 2.56, 0.09], [-0.06, 0.09, 2.78]], "born_charges_e": [{"site": "Cu", "mean": 2.51, "tensor": [[2.58, 0.37, -0.12], [-0.3, 2.22, 0.13], [-0.1, 0.15, 2.73]]}, {"site": "Mo", "mean": 4.41, "tensor": [[4.46, -0.2, 0.14], [0.71, 4.36, -0.42], [0.36, -0.33, 4.43]]}, {"site": "F1", "mean": -1.17, "tensor": [[-1.63, -0.29, -0.8], [-0.36, -0.7, -0.24], [-0.88, -0.2, -1.2]]}, {"site": "F2", "mean": -1.12, "tensor": [[-1.17, 0.48, 0.65], [0.44, -0.99, -0.48], [0.61, -0.51, -1.19]]}, {"site": "F3", "mean": -1.17, "tensor": [[-0.72, -0.27, 0.13], [-0.28, -1.61, 0.86], [0.14, 0.81, -1.19]]}]}, "ground_state": {"method": "r²SCAN+U", "program": "dft", "energy_above_hull_meV_per_atom": 0, "magnetic_order": "ferrimagnetic"}, "notes_on_the_results": {"notes": ["Where the gap without exact exchange is narrow or closed, as it is here, HSE06's electronic permittivity can be far off."]}, "run_times": {"this_property": ["HSE06 single point (8 atoms, 100 k-points, spin-polarised): 2.3 min on 16 vCPUs (Intel Xeon).", "HSE06 DFPT permittivity and Born charges with their ground state (8 atoms, 100 k-points, 144-point k-mesh for the field's response in a reduced basis, 3×3×3 k-mesh for the exact exchange in that response, spin-polarised): 47 min on 16 vCPUs (AMD EPYC).", "Together these used 13 vCPU-hours."]}}